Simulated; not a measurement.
{"formula": "EuGaGe", "space_group": "P6_3/mmc", "property": "magnetic ground state among collinear orders", "method": {"name": "r²SCAN", "program": "dft", "known_error": "On compounds whose moments are Eu's in our tests, it told rightly whether a magnet has a net moment or is an antiferromagnet in 40 of 65, gave a net moment to 25 of the 51 antiferromagnets, and gave moments to all 6 that have no magnetic order. Its competing phases and elements may have used one too. Put on one zero, their energies agreed within 0.13 meV per atom in nine of ten, but about one magnetic run in fifty ended in another state."}, "notes": ["The moments are spins alone, and a site's is that within a sphere whose radius is about 0.4 of its atom's shortest bond.", "A label such as Eu1 counts that element's sites, in the structure's order.", "r²SCAN puts Eu's filled 4f levels too high, which narrows the gap of a compound of divalent Eu or closes it, and its volume can be 5% too small.", "r²SCAN can choose the wrong magnetic order in a metal."], "caution": "Some of these results are doubtful; see the notes after them.", "structure": {"cell": {"a": 4.211, "c": 18.086}, "sites": [["Eu", "2a", 0, 0, 0], ["Eu", "2b", 0, 0, 0.25], ["Ga", "4f", "1/3", "2/3", 0.1451], ["Ge", "4f", "1/3", "2/3", 0.611]], "relaxed_in": "r²SCAN", "starting_structure": "a measured one from the Crystallography Open Database"}, "values": {"magnetic_order": "antiferromagnetic", "kind_of_order_is_decided_in_this_method": true, "net_moment_μB_per_formula_unit": 0.0, "site_moments_μB": {"Eu1": [6.8, -6.8], "Eu2": [6.78, -6.78]}, "list_of_orders": [{"order": "the ground state's order (spins opposed in 2/3 of the Eu1–Eu1 pairs at 4.22 Å and none of the Eu1–Eu2 pairs at 4.49 Å)", "energy_meV_per_magnetic_atom": -7.1}, {"order": "spins opposed in 2/3 of the Eu1–Eu1 pairs at 4.22 Å and half of the Eu1–Eu2 pairs at 4.49 Å", "energy_meV_per_magnetic_atom": -6.4}, {"order": "spins opposed in 2/3 of the Eu1–Eu1 pairs at 4.22 Å and all of the Eu1–Eu2 pairs at 4.49 Å", "energy_meV_per_magnetic_atom": -3.1}, {"order": "parallel spins", "energy_meV_per_magnetic_atom": 0}]}, "ground_state": {"method": "r²SCAN", "program": "dft", "energy_above_hull_meV_per_atom": 0}, "notes_on_the_results": {"notes": ["By their coarse meshes of k-points, the list's energies can be several meV off.", "Learned potentials relaxed some other structures of this formula and put them higher, and DFT didn't calculate them, so one may still be lower.", "Spins are opposed in 2/3 of the Eu1–Eu1 pairs at 4.21 Å and in 2/3 of the Eu2–Eu2 pairs at 4.21 Å. The spins form alternating (100) layers, 3.6 Å apart.", "This is the lowest state found from six collinear starts. The list's distances and energies, per Eu, are from rougher runs with fewer k-points, on the structure relaxed from parallel spins. With the two compared states relaxed and with the full k-points, this state lies 8.8 meV per Eu below parallel spins. The list leaves out further states, from +0.5 up."]}}